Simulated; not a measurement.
{"material": "amorphous SiO₂/largely crystalline HfO₂ with an oxide layer of Hg", "family": "dipole layers between amorphous silica and largely crystalline hafnia", "design": {"dopant": "Hg", "codopant": null, "share": 50}, "added_cations_1e14_per_cm2": {"Hg": 7.26}, "method": "Learned potentials made this structure. NEP89 quenched the two films, and PET-MAD relaxed them, and then, with every mass set to 25 u, melted the middle of the stack at 5000 K, held it at 3200 K for 4.5 ps, cooled it to 1400 K in 9 ps and then to 100 K, and relaxed it. r²SCAN at 500 eV (PAW, Γ point, dipole correction) then relaxed it for up to 12 steps, towards 0.12 eV/Å. Atoms tagged 0 stayed where the potentials put them, and those tagged 2 moved as one body. The undoped stacks' and crystalline oxides' values were calculated beforehand in the DFT code, with the same PAW files. A threshold shift is the vacuum step of a blank, which is the same stack with a layer of HfO₂, less this stack's.", "check_against_measurements": "This method missed its check: for six elements, differences between mean shifts were 0.32 V off, where 0.25 was allowed and predicting no change gives 0.44. That supports a large change's direction, and not its size. The other quantities are unchecked. No measured shift was compared for Hg.", "limits": "There is no silicon channel, gate metal or fixed charge, and the layer was put at the interface by hand. The potentials have no explicit long-range electrostatics. PET-MAD's energies favour large dipoles more than r²SCAN's do, so it probably exaggerates differences between layers. The slab's free faces can set its gap. The melt's height is fixed by an assumed volume for each oxide, which the added thickness mostly repeats.", "note": "This is one small glass. Its step scatters from glass to glass by 0.6 to 1.2 V, depending on the layer, so only the mean of many is a prediction. A state's shares are as the DFT code divides it among the atoms, and another division would give other shares.", "zero_of_the_shifts": "The blank only adds HfO₂ to HfO₂, which should shift nothing, yet its vacuum step lies 0.26 ± 0.05 V from that of the stack with no layer, for an unknown cause. So the zero of these shifts is unsure by about that much, and those from the blank were mostly more negative than the measured ones.", "r2SCAN": {"vacuum_step_hafnia_less_silica_eV": -0.454, "slab_gap_eV": 1.929, "highest_filled_state_shares": {"Si": 0.0, "O": 0.86, "Hf": 0.01, "Hg": 0.13}, "lowest_empty_state_shares": {"Si": 0.03, "O": 0.51, "Hf": 0.01, "Hg": 0.44}, "threshold_shift_V": -1.387, "largest_force_left_eV_per_angstrom": 0.678, "dopants": {"Hg": {"effective_coordination_number": 2.09, "oxygen_bond_angstrom": 2.022, "share_of_its_oxygens_on_Si": 0.77, "share_of_its_oxygens_on_Hf": 0.31}}, "Si_O_Si_bridges": 41, "oxygens_on_one_Si": 14, "O_O_bonds": 0}, "structure_from_the_learned_potentials": {"cell_angstrom": [10.5, 10.5, 29.0], "elements": "Si O O O O Si Si O O O Si O Si O O Si Si O Si Si O O O O O O O Si O O Si O O O O O O O Si O Si Si O O Si O Si O O O O Si O O O O Si O O O Si O O Si O O Si O O Si Si Si O O O O Hf O O Hf Hf O O O O O Hf O O O O O Hf O O O Hf O O O O O O Hf O O Hf Hf Hf O O O O O Hf O O Hf Hf Hf O O Hf O O Hf O O O O Hf Hf O O Hf O Hf O Hf Hf O Hf Hf O O Hg Hg O Hg Hg Hg O O O Hg O O O Hg Hg", "tags": "1111101001001000110101010100110100111100100110101001001000011110010110111121112112111211121211222122111121221212211111122222212121221122221222221111111111111111", "positions_angstrom": [[5.584, 5.051, 16.414], [0.512, 9.579, 16.346], [1.81, 8.708, 11.594], [9.048, 2.67, 10.817], [9.585, 7.425, 13.398], [1.683, 9.349, 5.853], [9.167, 6.892, 9.54], [3.358, 4.165, 8.449], [4.925, 0.256, 5.611], [8.585, 8.322, 9.94], [9.61, 0.079, 6.037], [5.833, 0.377, 8.077], [2.832, 2.091, 11.449], [0.012, 7.313, 8.729], [5.95, 8.423, 5.281], [5.747, 9.278, 8.347], [7.953, 1.884, 9.961], [1.987, 3.396, 11.878], [7.364, 8.308, 6.125], [5.654, 1.533, 12.002], [2.105, 6.207, 7.696], [0.571, 5.424, 12.678], [8.967, 1.576, 5.859], [1.677, 1.278, 15.34], [4.511, 8.769, 7.402], [5.644, 8.911, 9.871], [7.072, 8.589, 7.709], [4.584, 9.181, 5.808], [1.567, 0.542, 18.028], [1.86, 0.858, 11.861], [1.116, 0.447, 8.158], [4.222, 2.25, 12.28], [8.209, 4.13, 6.55], [3.106, 8.949, 5.13], [9.335, 6.141, 10.951], [3.106, 5.82, 12.166], [7.335, 9.112, 11.992], [5.171, 10.463, 11.927], [8.014, 2.541, 6.781], [8.266, 6.064, 8.45], [8.571, 9.544, 10.957], [0.682, 6.831, 7.325], [0.907, 7.991, 6.246], [9.976, 9.964, 11.669], [5.766, 9.045, 11.465], [1.533, 2.036, 8.143], [1.8, 0.057, 16.425], [8.243, 2.182, 8.353], [1.529, 5.226, 10.127], [2.145, 10.183, 7.165], [6.48, 2.259, 6.374], [1.073, 10.074, 11.216], [10.131, 0.107, 7.595], [10.202, 5.732, 6.669], [5.742, 6.178, 15.296], [7.892, 6.78, 5.956], [8.597, 5.654, 6.9], [3.987, 2.076, 7.183], [8.492, 9.428, 5.718], [8.474, 5.005, 13.23], [1.777, 4.981, 11.719], [3.842, 6.392, 9.747], [6.442, 2.082, 10.678], [5.31, 1.259, 6.815], [0.48, 10.253, 5.159], [3.331, 2.009, 9.894], [3.064, 2.584, 8.381], [1.156, 10.318, 9.622], [5.651, 5.339, 11.427], [2.675, 5.5, 9.016], [4.403, 6.336, 11.283], [9.525, 6.012, 12.576], [3.328, 10.031, 16.527], [2.023, 5.556, 18.347], [1.99, 9.278, 22.056], [8.945, 0.2, 18.24], [7.264, 9.429, 18.443], [6.574, 1.757, 13.339], [8.989, 9.278, 22.055], [3.9, 9.39, 18.378], [1.992, 6.957, 19.76], [3.74, 8.952, 23.869], [5.544, 8.243, 18.126], [0.23, 2.706, 19.968], [0.248, 0.137, 20.191], [1.986, 1.306, 21.855], [0.268, 4.214, 18.503], [0.226, 5.424, 20.225], [6.885, 4.096, 16.47], [5.489, 4.027, 22.055], [7.331, 2.63, 19.971], [8.99, 4.03, 22.058], [5.532, 6.846, 19.698], [5.463, 3.101, 18.436], [3.739, 1.259, 23.809], [0.238, 6.511, 23.82], [3.741, 10.391, 22.338], [9.002, 5.423, 18.283], [7.24, 6.51, 23.814], [1.99, 4.03, 22.053], [0.175, 7.932, 19.942], [7.246, 0.117, 20.206], [3.667, 0.143, 20.047], [5.506, 1.569, 19.744], [0.242, 3.7, 23.868], [7.246, 7.956, 19.955], [5.489, 7.806, 23.445], [0.238, 10.393, 22.339], [7.378, 4.066, 18.485], [7.238, 3.7, 23.87], [0.389, 4.273, 16.414], [0.238, 8.954, 23.868], [8.987, 1.306, 21.858], [3.696, 2.654, 20.097], [3.71, 4.15, 18.664], [9.052, 2.916, 18.074], [2.398, 7.51, 15.311], [9.033, 1.528, 19.714], [8.98, 6.816, 19.709], [8.989, 7.806, 23.446], [8.99, 6.558, 21.861], [3.741, 6.51, 23.817], [5.489, 2.555, 23.444], [5.487, 1.305, 21.858], [0.239, 1.26, 23.811], [1.948, 1.587, 19.734], [7.238, 8.951, 23.869], [3.831, 7.911, 19.968], [5.487, 6.553, 21.861], [8.947, 8.175, 18.095], [8.989, 2.555, 23.444], [1.988, 7.807, 23.449], [2.021, 8.464, 18.372], [7.168, 5.39, 20.15], [0.24, 5.145, 22.346], [5.49, 9.277, 22.053], [3.74, 5.144, 22.344], [7.24, 1.259, 23.816], [0.119, 9.388, 18.411], [7.24, 5.142, 22.343], [1.988, 6.558, 21.864], [1.99, 2.555, 23.441], [7.241, 10.393, 22.342], [3.739, 3.701, 23.869], [7.41, 9.481, 16.105], [1.319, 5.926, 15.759], [6.889, 0.431, 14.818], [2.056, 3.052, 18.258], [6.194, 5.521, 13.412], [8.561, 8.281, 14.9], [9.359, 2.902, 15.488], [4.873, 7.786, 11.967], [5.474, 5.597, 18.005], [8.083, 0.271, 10.062], [9.004, 2.708, 12.907], [3.862, 5.408, 20.223], [5.598, 0.27, 18.213], [4.074, 4.313, 16.417], [2.049, 8.141, 13.489], [2.941, 2.766, 15.716]]}, "structure_after_r2SCAN": {"cell_angstrom": [10.5, 10.5, 29.0], "elements": "Si O O O O Si Si O O O Si O Si O O Si Si O Si Si O O O O O O O Si O O Si O O O O O O O Si O Si Si O O Si O Si O O O O Si O O O O Si O O O Si O O Si O O Si O O Si Si Si O O O O Hf O O Hf Hf O O O O O Hf O O O O O Hf O O O Hf O O O O O O Hf O O Hf Hf Hf O O O O O Hf O O Hf Hf Hf O O Hf O O Hf O O O O Hf Hf O O Hf O Hf O Hf Hf O Hf Hf O O Hg Hg O Hg Hg Hg O O O Hg O O O Hg Hg", "tags": "1111101001001000110101010100110100111100100110101001001000011110010110111121112112111211121211222122111121221212211111122222212121221122221222221111111111111111", "positions_angstrom": [[6.004, 4.621, 16.106], [0.918, 9.105, 15.909], [1.779, 8.688, 11.624], [9.099, 2.338, 10.758], [9.872, 7.635, 13.092], [1.683, 9.349, 5.853], [9.195, 6.837, 9.537], [3.358, 4.165, 8.449], [4.925, 0.256, 5.611], [8.578, 8.186, 10.074], [9.61, 0.079, 6.037], [5.833, 0.377, 8.077], [2.878, 2.037, 11.433], [0.012, 7.313, 8.729], [5.95, 8.423, 5.281], [5.747, 9.278, 8.347], [7.914, 1.712, 9.877], [2.014, 3.333, 11.869], [7.364, 8.308, 6.125], [5.691, 1.496, 11.999], [2.105, 6.207, 7.696], [0.767, 5.446, 12.66], [8.967, 1.576, 5.859], [2.103, 0.815, 14.928], [4.511, 8.769, 7.402], [5.634, 8.867, 9.862], [7.072, 8.589, 7.709], [4.584, 9.181, 5.808], [1.894, 0.086, 17.627], [1.909, 0.816, 11.837], [1.116, 0.447, 8.158], [4.27, 2.245, 12.266], [8.209, 4.13, 6.55], [3.106, 8.949, 5.13], [9.442, 5.979, 10.902], [3.306, 5.67, 12.075], [7.325, 9.146, 12.006], [5.15, 10.454, 11.895], [8.014, 2.541, 6.781], [8.266, 6.064, 8.45], [8.574, 9.501, 10.961], [0.682, 6.831, 7.325], [0.907, 7.991, 6.246], [9.966, 10.01, 11.61], [5.774, 9.045, 11.449], [1.533, 2.036, 8.143], [2.19, -0.377, 16.052], [8.243, 2.182, 8.353], [1.565, 5.204, 10.138], [2.145, 10.183, 7.165], [6.48, 2.259, 6.374], [1.08, 10.054, 11.207], [10.131, 0.107, 7.595], [10.202, 5.732, 6.669], [6.25, 5.892, 15.178], [7.892, 6.78, 5.956], [8.597, 5.654, 6.9], [3.987, 2.076, 7.183], [8.492, 9.428, 5.718], [8.774, 5.218, 13.347], [1.926, 4.915, 11.694], [3.865, 6.416, 9.681], [6.472, 2.026, 10.648], [5.31, 1.259, 6.815], [0.48, 10.253, 5.159], [3.371, 1.994, 9.88], [3.064, 2.584, 8.381], [1.177, 10.29, 9.61], [5.816, 5.437, 11.28], [2.675, 5.5, 9.016], [4.495, 6.347, 11.17], [9.816, 6.174, 12.492], [3.72, 9.605, 16.156], [2.432, 5.086, 17.936], [2.39, 8.788, 21.68], [9.36, -0.266, 17.908], [7.647, 8.987, 18.102], [6.667, 1.724, 13.285], [9.389, 8.788, 21.678], [4.304, 8.907, 17.993], [2.396, 6.484, 19.388], [4.141, 8.462, 23.492], [5.935, 7.75, 17.759], [0.665, 2.238, 19.619], [0.667, -0.333, 19.807], [2.386, 0.816, 21.478], [0.667, 3.723, 18.189], [0.619, 4.949, 19.808], [7.315, 3.61, 16.023], [5.89, 3.537, 21.678], [7.686, 2.155, 19.693], [9.39, 3.54, 21.681], [5.923, 6.402, 19.368], [5.878, 2.593, 18.006], [4.139, 0.77, 23.432], [0.639, 6.022, 23.443], [4.141, 9.901, 21.962], [9.362, 4.965, 17.859], [7.64, 6.02, 23.438], [2.391, 3.54, 21.676], [0.564, 7.462, 19.555], [7.618, -0.344, 19.819], [4.05, -0.323, 19.641], [5.878, 1.073, 19.386], [0.642, 3.21, 23.491], [7.658, 7.485, 19.585], [5.889, 7.316, 23.068], [0.639, 9.903, 21.962], [7.722, 3.572, 18.291], [7.638, 3.211, 23.493], [0.748, 3.99, 15.956], [0.639, 8.464, 23.491], [9.387, 0.817, 21.481], [4.084, 2.198, 19.694], [4.101, 3.661, 18.294], [9.417, 2.494, 17.846], [3.182, 7.051, 14.959], [9.44, 1.056, 19.384], [9.37, 6.354, 19.325], [9.389, 7.317, 23.069], [9.391, 6.068, 21.484], [4.141, 6.02, 23.44], [5.889, 2.065, 23.068], [5.887, 0.816, 21.482], [0.639, 0.77, 23.434], [2.344, 1.099, 19.364], [7.638, 8.462, 23.492], [4.218, 7.458, 19.598], [5.887, 6.064, 21.484], [9.339, 7.722, 17.666], [9.39, 2.065, 23.067], [2.389, 7.318, 23.072], [2.411, 7.976, 17.975], [7.588, 4.924, 19.799], [0.64, 4.655, 21.969], [5.891, 8.787, 21.676], [4.141, 4.654, 21.967], [7.64, 0.769, 23.439], [0.516, 8.918, 18.06], [7.64, 4.652, 21.966], [2.388, 6.068, 21.487], [2.39, 2.065, 23.064], [7.641, 9.903, 21.965], [4.14, 3.211, 23.492], [7.658, 9.37, 15.908], [1.934, 5.612, 15.455], [6.976, 0.35, 14.745], [2.443, 2.586, 17.824], [6.157, 5.595, 13.249], [9.107, 8.445, 14.797], [9.261, 4.028, 15.476], [4.883, 7.773, 11.94], [5.956, 5.072, 17.683], [8.022, 0.111, 9.937], [8.79, 3.467, 12.29], [4.262, 4.942, 19.813], [5.968, -0.205, 17.845], [4.535, 3.873, 15.986], [2.403, 8.061, 13.436], [3.318, 2.334, 15.336]]}, "run_times": ["melt and quench of 2 cells with the learned potential PET-MAD, 64 runs (160 atoms): 2,447 to 7,797 s each on 4 vCPUs (AMD EPYC, Intel Xeon).", "r²SCAN relaxation, 121 runs (160 atoms): 114 to 1,939 s each on 16 vCPUs (AMD EPYC, Intel Xeon).", "HSE06 single point, 3 runs (160 atoms): 553 to 1,151 s each on 16 vCPUs (AMD EPYC, Intel Xeon)."]}